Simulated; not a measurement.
{"formula": "ScNb2Mn9", "space_group": "C2/m", "property": "magnetic ground state among collinear orders", "method": {"name": "r²SCAN", "program": "dft", "known_error": "On metals of V to Ni other than oxides and halides in our tests, it told rightly whether a magnet has a net moment or is an antiferromagnet in 82 of 96, made strong magnets' net moments 14% too large on average, and gave moments to 13 of 22 that have no magnetic order. Its competing phases and elements may have used any of our builds. Put on one zero, their energies agreed within 0.13 meV per atom in nine of ten, but about one magnetic run in fifty ended in another state."}, "notes": ["The moments are spins alone, and a site's is that within a sphere whose radius is about 0.4 of its atom's shortest bond.", "A label such as Mn1 counts that element's sites, in the structure's order.", "Plain r²SCAN's moments in the antiferromagnetic metals that we tested were about right where the measured ones are large, but 1 to 2 μB too high where those are about 2 μB or less. Plain r²SCAN also gives moments, small or large, to many metals that have no magnetic order.", "r²SCAN's large moments on Mn made several metals' volumes over 5% too large in our tests."], "caution": "Some of these results are doubtful; see the notes after them.", "values": {"magnetic_order": "antiferromagnetic", "kind_of_order_is_decided_in_this_method": true, "net_moment_μB_per_formula_unit": 0.0, "site_moments_μB": {"Nb": [0.32, -0.32], "Mn1": [2.77, -2.77], "Mn2": [3.41, -3.41], "Mn4": [3.02, -3.02], "Mn3": [3.13, -3.13]}, "list_of_orders": [{"order": "the ground state's order (spins opposed in 5/6 of the Mn–Mn pairs at 2.47 Å, 2/3 of the Mn–Nb pairs at 2.87 Å and 1/3 of the Mn–Mn pairs at 2.93 Å)", "energy_meV_per_magnetic_atom": -283}, {"order": "spins opposed in half of the Mn–Mn pairs at 2.47 Å, all of the Mn–Nb pairs at 2.87 Å and none of the Mn–Mn pairs at 2.93 Å (0.7 μB on Nb)", "energy_meV_per_magnetic_atom": -254}, {"order": "spins opposed in 2/3 of the Mn–Mn pairs at 2.47 Å, 2/3 of the Mn–Nb pairs at 2.87 Å and 2/3 of the Mn–Mn pairs at 2.93 Å", "energy_meV_per_magnetic_atom": -238}, {"order": "Mn opposed to Nb (spins opposed in none of the Mn–Mn pairs at 2.47 Å, all of the Mn–Nb pairs at 2.87 Å and none of the Mn–Mn pairs at 2.93 Å) (1.2 μB on Nb)", "energy_meV_per_magnetic_atom": 0}]}, "structure": {"cell": {"a": 8.708, "b": 5.111, "c": 8.675, "beta": 110.2}, "sites": [["Sc", "2a", 0, 0, 0], ["Nb", "4i", 0.1295, 0, 0.4255], ["Mn", "2d", 0, 0.5, 0.5], ["Mn", "4i", 0.3367, 0, 0.0111], ["Mn", "4i", 0.407, 0, 0.733], ["Mn", "8j", 0.1729, 0.2476, 0.7446]], "relaxed_in": "r²SCAN", "starting_structure": "a calculated one from the Alexandria database"}, "ground_state": {"method": "r²SCAN", "program": "dft", "energy_above_hull_meV_per_atom": 69}, "notes_on_the_results": {"notes": ["By their coarse meshes of k-points, the list's energies can be several meV off.", "The crystal's relaxation began in space group R-3m with 12 atoms in the primitive cell, and didn't keep that symmetry.", "Spins are opposed in all of the Mn1–Mn3 pairs at 2.42 Å and in all of the Mn3–Mn4 pairs at 2.43 Å.", "This is the lowest state found from 70 collinear starts. The list's distances and energies, per Mn, are from rougher runs with fewer k-points, on one structure close to the final one. With the two compared states relaxed and with the full k-points, this state lies 242 meV per Mn below parallel spins. The list leaves out further states, from −226 up.", "In the relaxed state with parallel spins, an ion's moment is under half of its size here, so that difference isn't a coupling of the spins."]}}